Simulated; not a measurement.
{"formula": "OsF6", "space_group": "Pnma", "property": "Mössbauer parameters", "of": {"nucleus": "189Os"}, "method": {"name": "r²SCAN+rVV10", "program": "dft", "known_error": "These runs use the DFT code's usual PAW data, as the ground state did."}, "notes": ["The parameters are for atoms at rest. Velocities are for the γ ray of 36.2 keV. The coupling is eQVzz, for the ground level's tabulated quadrupole moment Q of +860 mb (Stone, IAEA, INDC(NDS)-0833, 2021).", "The hyperfine field rests on the calculated magnetic order, leaves out its orbital and dipolar parts, which can be as large, and isn't given as a value. It has hardly been tested at this nucleus, and may be several times off.", "The isomer shift is against a source of ¹⁸⁹Ir, from the density at the nucleus by a straight line that is fitted to the measured shifts of 5 sites. So few sites, none of them in an alloy, make the known error itself unsure, and three of them are complex ions, which we calculated in salts of our own choice. We haven't compared this nucleus's calculated couplings with measured ones.", "Spin–orbit coupling is left out, which can move the gradients at and beside Os. In our tests it moved some heavy elements' by next to nothing, and Bi's in Bi₂Se₃ by over half.", "The gradients are those of the magnetic state, whose order, uneven filling of the orbitals or slight distortion can give a site a gradient or an asymmetry that the structure's symmetry forbids.", "The gradient at Os depends on how its open d shell is filled, which spin–orbit coupling, left out here, can change. In our tests on four salts of Fe with nearly degenerate d orbitals, the splittings were mostly 1.6 to 3 times too large.", "The remaining notes are on the crystal's structure and ground state.", "Without a U, the gap in r²SCAN+rVV10 of a compound with moments on an open d shell can be several times too narrow.", "The magnetic orders were compared without spin–orbit coupling, which is strong on Os, and can change which is lowest.", "r²SCAN+rVV10 can choose the wrong magnetic order, or give one to a crystal that really has none."], "caution": "The crystal's structure or ground state is in some doubt; see the notes after the results.", "structure": {"cell": {"a": 9.132, "b": 8.38, "c": 4.82}, "sites": [["Os", "4c", 0.1275, 0.25, 0.0869], ["F", "4c", 0.0079, 0.25, 0.7777], ["F", "4c", 0.247, 0.25, 0.3967], ["F", "8d", 0.0117, 0.0947, 0.242], ["F", "8d", 0.2437, 0.0948, 0.9334]], "relaxed_in": "r²SCAN+rVV10", "starting_structure": "a measured one from the Crystallography Open Database"}, "values": {"sites": {"Os": {"isomer_shift_mm_per_s": -0.84, "quadrupole_coupling_mm_per_s": -23.14, "Vzz_1e21_V_per_m2": -32.5, "asymmetry": 0.71, "Vzz_axis": "at 87° to its shortest bond (to F)", "contact_hyperfine_field_T": null}}}, "ground_state": {"method": "r²SCAN+rVV10", "program": "dft", "energy_above_hull_meV_per_atom": 0, "magnetic_order": "antiferromagnetic", "kind_of_order_is_decided_in_this_method": false}, "notes_on_the_results": {"notes": ["At Os the calculation gives a contact hyperfine field of size 87.6 T.", "By Löwdin's projections in the DFT code, Os's d orbitals hold 5.19 electrons, and dxy + dx²−y² − (dxz + dyz)/2 − dz² is −0.39, with z along the axis of Vzz. These counts move charge from anions to cations, so they compare only between sites with like neighbours, and to about 0.03 electron. A positive imbalance makes Vzz more positive, but uneven p orbitals, which aren't counted, often outweigh it.", "The remaining notes are on the crystal's structure and ground state.", "Its volume ends 7% smaller than in the measured structure from which it began. The calculation leaves out thermal and zero-point expansion.", "In its magnetic order, a distortion shifts atoms by up to 0.03 Å, which is averaged out in the structure that is given.", "The ground state's band edges weren't searched for again with spin–orbit coupling, so its gap with that may be too wide."]}, "run_times": {"this_property": ["r²SCAN+rVV10 single point with electric field gradients (56 atoms, 120 k-points, spin-polarised): 4.5 min on 16 vCPUs (Intel Xeon).", "r²SCAN+rVV10 single point (56 atoms, 120 k-points, spin-polarised): 2.2 min on 16 vCPUs (AMD EPYC).", "Together these used 1.8 vCPU-hours."]}}